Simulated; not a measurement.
{"formula": "BiVO4", "space_group": "I4_1/amd", "property": "relaxed structure and ground state", "method": {"name": "r²SCAN0", "program": "dft", "in_general": "The crystal is relaxed with density functional theory in a plane-wave PAW code, using r²SCAN0, a hybrid of r²SCAN with a quarter of exact exchange, with spin. DFT starts from a learned potential's guess (PET-MAD or PET-OMat) where that lies near the starting structure, and from the starting structure too where the guess goes far. A few collinear magnetic orders are tried wherever a moment survives, and the relaxation keeps the starting symmetry unless such an order lowers it. All this is at 0 K, for perfectly ordered crystals, without zero-point energy, spin–orbit coupling, a Hubbard U or long-range dispersion forces. Here r²SCAN relaxes each crystal first and searches its magnetic orders. r²SCAN0 then relaxes it again on a coarser k-mesh, and its energy is corrected to the usual mesh by the change that r²SCAN shows between the two. In HSE06, where we tested it, that leaves an error of about 2 meV per atom in an insulator, and up to 20 in a metal. Where both functionals give a crystal no moments and a gap of over 0.15 eV, and r²SCAN shows that the coarser mesh displaces its structure, that is corrected in the same way.", "caveats": ["Here k is in the reciprocal axes of the conventional cell. r²SCAN0 is meant for wide gaps. In our tests, those that it put under 5 eV were 0.8 eV too wide on average.", "Spin–orbit coupling, which is left out, may narrow this gap. In our tests on 266 insulators with bismuth, pooled over methods from PBE and r²SCAN to hybrids and G₀W₀, it took 0.45 eV off the gap in the median, and up to 1.7."]}, "structure": {"origin_choice": 2, "cell": {"a": 7.261, "c": 6.398}, "sites": [["Bi", "4a", 0, 0.75, 0.125], ["V", "4b", 0, 0.25, 0.375], ["O", "16h", 0, 0.0698, 0.2067]], "relaxed_in": "r²SCAN0", "starting_structure": "a measured one from the Crystallography Open Database", "before_relaxation": {"space_group": "I4_1/amd", "origin_choice": 2, "cell": {"a": 7.303, "c": 6.584}, "sites": [["Bi", "4a", 0, 0.75, 0.125], ["V", "4b", 0, 0.25, 0.375], ["O", "16h", 0, 0.072, 0.208]]}}, "values": {"volume_Å3_per_atom": 14.05, "density_g_per_cm3": 6.38, "band_gap_eV": 4.76, "least_direct_gap_eV": 4.76, "magnetic_order": "none"}, "measured": ["Measured at an unlisted temperature: a = 7.303 Å and c = 6.584 Å (Neues Jahrbuch für Mineralogie, Monatshefte, page 151, 1981; COD 9011741). The relaxed volume is 3.9% smaller. In the measured cell, the relaxed fractional coordinates put every atom within 0.02 Å of its measured place."], "notes_on_the_results": {"notes": ["Relaxed BiVO₄: space group I4_1/amd, 12 atoms in the primitive cell, 14.05 Å³ per atom, 6.38 g/cm³", "Neighbours: Bi has 8 O (4 at 2.38 and 4 at 2.49 Å) [distorted BiO₈ triangular dodecahedron]. V has 4 O at 1.69 Å [VO₄ tetrahedron, angles 101 to 114°]. O has 1 V at 1.69 Å and 2 Bi at 2.38 and 2.49 Å. The shortest Bi–V distance is 3.20 Å, Bi–Bi 3.97 Å and V–V 3.97 Å.", "Formation energy: −2.079 eV per atom, from rhombohedral Bi (space group R-3m), bcc V (space group Im-3m) and O₂ molecules.", "Magnetism: no moments.", "r²SCAN had relaxed the crystal to 14.32 Å³ per atom.", "Band gap (r²SCAN0): 4.76 eV, direct, at a point near k = (0.02, 0, 0.66). Spin–orbit coupling, which is left out, may narrow this gap. In our tests on 266 insulators with bismuth, pooled over methods from PBE and r²SCAN to hybrids and G₀W₀, it took 0.45 eV off the gap in the median, and up to 1.7. On this structure r²SCAN's gap is 2.93 eV, and direct. Here k is in the reciprocal axes of the conventional cell. r²SCAN0 is meant for wide gaps. In our tests, those that it put under 5 eV were 0.8 eV too wide on average."]}, "run_times": {"this_calculation": ["r²SCAN single point, 4 runs (12 atoms): from 4 s (4×4×4 k-mesh, spin-polarised) to 7 s (6×6×6 k-mesh) on 4 vCPUs, summing to 23 s.", "r²SCAN relaxation (12 atoms, 4×4×4 k-mesh, 7 steps): 8 s on 4 vCPUs (AMD EPYC).", "r²SCAN0 relaxation (12 atoms, 3×3×3 k-mesh, 5 steps): 48 s on 16 vCPUs (Intel Xeon).", "r²SCAN single point with band energies, 3 runs (12 atoms, 4×4×4 k-mesh): from 8 s (bands at 17 k-points) to 11 s (bands at 32 k-points) on 4 vCPUs, summing to 30 s.", "r²SCAN0 single point with band energies (12 atoms, 4×4×4 k-mesh, bands at 3 k-points): 33 s on 16 vCPUs (Intel Xeon).", "Together these used 26 vCPU-minutes."]}}